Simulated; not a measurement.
{"formula": "ScZnAlGe2", "space_group": "P3m1", "property": "band gap", "method": {"name": "HSE06, without phonons or spin–orbit coupling", "program": "dft", "known_error": "In our tests HSE06 closed several narrow gaps, of up to 0.3 eV, and an optical one of 0.75 eV. A zero can also be false where the real crystal has a lower symmetry."}, "structure": {"cell": {"a": 4.075, "c": 6.568}, "sites": [["Sc", "1a", 0, 0, 0], ["Zn", "1b", "1/3", "2/3", 0.3484], ["Al", "1c", "2/3", "1/3", 0.618], ["Ge", "1b", "1/3", "2/3", 0.7539], ["Ge", "1c", "2/3", "1/3", 0.2292]], "relaxed_in": "r²SCAN", "starting_structure": "a guess, made by putting other elements into another crystal's structure, and relaxing or resizing it with learned potentials"}, "values": {"band_gap_eV": 0.0}, "ground_state": {"method": "r²SCAN", "program": "dft", "energy_above_hull_meV_per_atom": 0, "band_gap_eV": 0.0, "magnetic_order": "none"}, "run_times": {"this_property": ["HSE06 single point with band energies (5 atoms, 196 k-points, bands at 2 k-points): 37 s on 16 vCPUs (AMD EPYC)."]}}